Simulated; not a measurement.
{"formula": "Pa3IBr7", "space_group": "P3m1", "property": "band gap", "method": {"name": "HSE06, without phonons or spin–orbit coupling", "program": "dft", "known_error": "We have no test on such magnets, and in our tests on four magnetic dioxides of actinides HSE06 missed the measured gap by 0.3 eV on average."}, "notes": ["The least direct gap is taken within one spin.", "Spin–orbit coupling, which is left out, splits a partly filled f shell, and may change this gap markedly.", "The remaining notes are on the crystal's structure and ground state.", "Few compounds of Pa have been made, so a missing competing phase is likelier than usual.", "A partly filled 5f shell has several states in r²SCAN, and a calculation can end in one that is up to 0.1 eV per atom above the lowest, with another gap and another ranking of the magnetic orders.", "r²SCAN puts the filled 5f levels of protactinium too high and the empty ones too low, so the real gap may be much wider than r²SCAN's, as it was by 1.5 to 2 eV in our tests of three dioxides.", "r²SCAN+rVV10 can choose the wrong magnetic order, or give one to a crystal that really has none."], "caution": "Some of these results are doubtful; see the notes after them.", "values": {"band_gap_eV": 0.67, "gap_type": "indirect", "valence_top_at": "K", "conduction_bottom_at": "A", "least_direct_gap_eV": 0.98, "least_direct_gap_at": "K", "band_gap_with_spin_orbit_eV": null}, "structure": {"cell": {"a": 7.594, "c": 7.019}, "sites": [["Pa", "3d", 0.1724, 0.8276, 0], ["I", "1a", 0, 0, 0.3118], ["Br", "1b", "1/3", "2/3", 0.7012], ["Br", "3d", 0.5079, 0.4921, 0.2588], ["Br", "3d", 0.8247, 0.1753, 0.7485]], "relaxed_in": "r²SCAN+rVV10", "starting_structure": "a calculated one from the Alexandria database"}, "ground_state": {"method": "r²SCAN+rVV10", "program": "dft", "energy_above_hull_meV_per_atom": 76, "band_gap_eV": 0.57, "band_gap_with_spin_orbit_eV": 0.44, "magnetic_order": "ferromagnetic", "kind_of_order_is_decided_in_this_method": false}, "notes_on_the_results": {"notes": ["Both edges belong to the minority spin.", "HSE06's state is the lower of two that were found with the d or f orbitals filled differently, by 2 meV per atom.", "HSE06 with spin–orbit coupling isn't set up here for magnets. The change that the coupling makes in r²SCAN+rVV10 would leave a gap of 0.54 eV, but what it does to this partly filled shell there needn't hold in HSE06.", "The remaining notes are on the crystal's structure and ground state.", "The ground state's moments on protactinium are the spins alone, without the orbital moments that spin–orbit coupling brings. The real moments on protactinium, and their order, may be quite different, or they may vanish.", "The magnetic order is undecided, since the lowest states are too close to rank with confidence."]}, "run_times": {"this_property": ["HSE06 single point with band energies, 2 runs (11 atoms, 3×3×3 k-mesh, bands at 4 k-points, spin-polarised): 3.4 to 8.2 min each on 16 vCPUs (Intel Xeon).", "PBEsol+U single point, 3 runs (11 atoms, 9 k-points, spin-polarised): 35 s to 1.9 min each on 4 vCPUs (Intel Xeon), summing to 3.3 min.", "PBEsol+U search for the lowest filling of the orbitals (11 atoms, 9 k-points, spin-polarised, light settings): 77 s on 4 vCPUs (Intel Xeon).", "Together these used 3.4 vCPU-hours."]}}